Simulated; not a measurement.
{"formula": "TiFe2P2", "space_group": "P-3m1", "property": "Bader charges", "method": {"name": "r²SCAN, with Bader's analysis of the density", "program": "our DFT code", "known_error": "In our tests on over 100 crystals, our DFT code's and VASP's mean charges of an element differed by 0.01 e in the median, and by about 0.3 e at most, in perchlorates, where our DFT code's match a calculation with all the electrons."}, "notes": ["A Bader charge is not an oxidation state: in a salt it's usually smaller, and in an alloy it also counts how the atoms share the space.", "Our own script averages the atoms' charges, and gives any maximum of the density on a bond between two like atoms of a non-metal or metalloid to those atoms.", "Electrons between the atoms, as in an electride, count as an atom's unless the density has a maximum there.", "The remaining notes are on the crystal's structure and ground state.", "r²SCAN puts the magnetic metals Cr, Fe and Co too low in energy beside many of their compounds, so one that has been made can seem unstable, most of all where that element is among its competing phases.", "r²SCAN can give a metal moments that are too large, or that the real one lacks, and can choose the wrong order."], "caution": "The crystal's structure or ground state is in some doubt; see the notes after the results.", "values": {"mean_charges_e": {"Ti": 1.52, "Fe": 0.38, "P": -1.14}, "mean_basin_volumes_Å3": {"Ti": 9.8, "Fe": 11.3, "P": 17.8}}, "structure": {"cell": {"a": 3.704, "c": 5.725}, "sites": [["Ti", "1a", 0, 0, 0], ["Fe", "2d", "1/3", "2/3", 0.3478], ["P", "2d", "1/3", "2/3", 0.7448]], "relaxed_in": "r²SCAN", "starting_structure": "a guess, made by putting other elements into a known structure and scaling its cell"}, "ground_state": {"method": "r²SCAN", "program": "our DFT code", "energy_above_hull_meV_per_atom": 139, "magnetic_order": "antiferromagnetic"}, "notes_on_the_results": {"notes": ["The remaining notes are on the crystal's structure and ground state.", "In its magnetic order, a distortion strains the crystal by up to 0.3%, which is averaged out in the structure that is given."]}, "run_times": {"this_property": ["Our DFT code, r²SCAN single point with Bader charges (10 atoms, 1,152 k-points, spin-polarised): 1.8 min on 16 vCPUs (AMD EPYC)."]}}